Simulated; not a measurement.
{"formula": "RbSrAsS4", "space_group": "P2_1/m", "property": "band gap", "method": {"name": "HSE06, without phonons or spin–orbit coupling, but for the values that name the coupling", "program": "dft", "known_error": "In our tests on 150 semiconductors to which it gave 1 to 4 eV, HSE06 missed the measured gap by 0.3 eV on average, and was up to about 1 eV too narrow in ionic ones."}, "notes": ["Coordinates of k are in the reciprocal axes of the conventional cell."], "structure": {"cell": {"a": 6.756, "b": 6.772, "c": 8.945, "beta": 107.81}, "sites": [["Rb", "2e", 0.2202, 0.25, 0.4311], ["Sr", "2e", 0.2661, 0.25, 0.9497], ["As", "2e", 0.7027, 0.25, 0.8099], ["S", "2e", 0.8827, 0.25, 0.0574], ["S", "2e", 0.8982, 0.25, 0.6589], ["S", "4f", 0.5025, 0.0035, 0.2331]], "relaxed_in": "r²SCAN+rVV10", "starting_structure": "a calculated one from the Alexandria database"}, "values": {"band_gap_eV": 3.11, "gap_type": "direct", "valence_top_at": "zone-boundary point k = (0.5, 0, 0)", "conduction_bottom_at": "zone-boundary point k = (0.5, 0, 0)", "least_direct_gap_eV": 3.11, "band_gap_with_spin_orbit_eV": 3.11}, "ground_state": {"method": "r²SCAN+rVV10", "program": "dft", "energy_above_hull_meV_per_atom": 0, "band_gap_eV": 2.32, "magnetic_order": "none"}, "notes_on_the_results": {"notes": ["Spin–orbit coupling doesn't change the gap in r²SCAN on this structure, and so is taken not to change HSE06's."]}, "run_times": {"this_property": ["HSE06 single point with band energies (14 atoms, 24 k-points, bands at 3 k-points): 17 s on 16 vCPUs (AMD EPYC).", "r²SCAN single point, 2 runs (14 atoms): 13 s (24 k-points) and 22 s (96 k-points) on 4 vCPUs (AMD EPYC).", "r²SCAN single point with band energies (14 atoms, 24 k-points, bands at 85 k-points): 10 s on 16 vCPUs (Intel Xeon).", "r²SCAN single point with band energies (14 atoms, 24 k-points, bands at 33 k-points): 21 s on 4 vCPUs (AMD EPYC).", "r²SCAN+SOC single point with band energies (14 atoms, 24 k-points, with a search for the band edges over many further k-points): 15 s on 16 vCPUs (AMD EPYC).", "Together these used 15 vCPU-minutes.", "Of these, the runs added for a study of the band edges with spin–orbit coupling (methods run: r²SCAN, r²SCAN+SOC) used 10 vCPU-minutes.", "A calculation may also rest on runs that weren't added for it."]}}